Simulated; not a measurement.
{"material": "amorphous SiO₂/largely crystalline HfO₂ with an oxide layer of 75% Pa and 25% Nb", "family": "dipole layers between amorphous silica and largely crystalline hafnia", "design": {"dopant": "Nb", "codopant": "Pa", "share": 75}, "added_cations_1e14_per_cm2": {"Nb": 1.81, "Pa": 5.44}, "method": "Learned potentials made this structure. NEP89 quenched the two films, and PET-MAD relaxed them, and then, with every mass set to 25 u, melted the middle of the stack at 5000 K, held it at 3200 K for 4.5 ps, cooled it to 1400 K in 9 ps and then to 100 K, and relaxed it. r²SCAN at 500 eV (PAW, Γ point, dipole correction) then relaxed it for up to 12 steps, towards 0.12 eV/Å. Atoms tagged 0 stayed where the potentials put them, and those tagged 2 moved as one body. The undoped stacks' and crystalline oxides' values were calculated beforehand in the DFT code, with the same PAW files. A threshold shift is the vacuum step of a blank, which is the same stack with a layer of HfO₂, less this stack's.", "check_against_measurements": "This method missed its check: for six elements, differences between mean shifts were 0.32 V off, where 0.25 was allowed and predicting no change gives 0.44. That supports a large change's direction, and not its size. The other quantities are unchecked. No measured shift was compared for Nb. No measured shift was compared for Pa.", "limits": "There is no silicon channel, gate metal or fixed charge, and the layer was put at the interface by hand. The potentials have no explicit long-range electrostatics. PET-MAD's energies favour large dipoles more than r²SCAN's do, so it probably exaggerates differences between layers. The slab's free faces can set its gap. The melt's height is fixed by an assumed volume for each oxide, which the added thickness mostly repeats.", "note": "This is one small glass. Its step scatters from glass to glass by 0.6 to 1.2 V, depending on the layer, so only the mean of many is a prediction. A state's shares are as the DFT code divides it among the atoms, and another division would give other shares.", "zero_of_the_shifts": "The blank only adds HfO₂ to HfO₂, which should shift nothing, yet its vacuum step lies 0.26 ± 0.05 V from that of the stack with no layer, for an unknown cause. So the zero of these shifts is unsure by about that much, and those from the blank were mostly more negative than the measured ones. This layer's mean shift is negative from the blank and positive from the stack with no layer, so the calculation doesn't show which way it moves a threshold.", "threshold_shift_of_all_cells_V": {"mean": -0.155, "standard_error": 0.06, "cells": 128, "mean_from_the_stack_with_no_layer": 0.11}, "r2SCAN": {"vacuum_step_hafnia_less_silica_eV": -1.027, "slab_gap_eV": 2.41, "highest_filled_state_shares": {"Si": 0.0, "O": 0.94, "Hf": 0.05, "Pa": 0.01, "Nb": 0.0}, "lowest_empty_state_shares": {"Si": 0.0, "O": 0.1, "Hf": 0.0, "Pa": 0.89, "Nb": 0.01}, "threshold_shift_V": -1.055, "largest_force_left_eV_per_angstrom": 0.704, "dopants": {"Nb": {"effective_coordination_number": 4.86, "oxygen_bond_angstrom": 1.927, "share_of_its_oxygens_on_Si": 0.1, "share_of_its_oxygens_on_Hf": 0.3}, "Pa": {"effective_coordination_number": 4.9, "oxygen_bond_angstrom": 2.155, "share_of_its_oxygens_on_Si": 0.37, "share_of_its_oxygens_on_Hf": 0.53}}, "Si_O_Si_bridges": 40, "oxygens_on_one_Si": 16, "O_O_bonds": 0}, "structure_from_the_learned_potentials": {"cell_angstrom": [10.5, 10.5, 30.0], "elements": "Si Si Si O O Si O Si O O O O O Si O Si O Si O O O Si O O Si O O O O O Si Si Si O Si Si O Si O O O O Si O Si O O O O O Si Si O O O Si Si O O O Si O O Si O O O O O O O O Hf O O O Hf O O O O O O O O O O O Hf Hf O O O O Hf O Hf Hf Hf Hf Hf O O O O Hf O Hf O Hf Hf O O O O Hf O O Hf O Hf Hf Hf O O Hf Hf O Hf Hf O O O O Hf O O O O O O O O O O O O Pa Pa O O Pa O O O O O Pa O Pa Nb O O Pa O O O O O O O Nb", "tags": "1000001001111010101000100000111111001100000110100011111111101111011010001222122122122221111112211121212112121222112111222112211122122121112212211111111111111111111111111111", "positions_angstrom": [[3.131, 5.488, 11.581], [4.351, 6.326, 8.982], [2.448, 8.462, 8.133], [2.838, 4.144, 6.293], [7.627, 9.33, 5.435], [5.653, 1.527, 7.882], [5.066, 0.829, 9.191], [7.677, 0.293, 6.13], [6.146, 0.677, 6.563], [2.787, 9.323, 15.341], [6.326, 8.701, 14.854], [3.931, 6.462, 10.551], [0.116, 8.011, 16.616], [7.079, 5.138, 6.235], [9.077, 10.167, 12.22], [1.261, 4.443, 6.543], [3.985, 6.229, 14.949], [0.442, 7.311, 6.484], [3.816, 10.016, 11.062], [1.574, 8.473, 6.75], [0.241, 3.421, 5.742], [9.214, 2.897, 6.058], [0.319, 8.418, 13.295], [8.537, 1.519, 5.399], [8.112, 7.9, 6.065], [5.745, 7.101, 8.824], [7.882, 7.853, 7.686], [10.353, 6.924, 7.934], [0.375, 3.017, 10.178], [0.643, 0.373, 10.848], [0.102, 7.462, 9.456], [9.666, 10.232, 10.708], [6.598, 8.099, 13.439], [0.182, 5.969, 10.195], [7.291, 6.694, 8.675], [4.309, 4.074, 6.972], [6.124, 6.527, 13.214], [9.394, 9.164, 13.462], [3.362, 9.729, 8.481], [4.557, 2.524, 7.284], [8.149, 4.062, 5.674], [8.451, 0.153, 7.547], [8.473, 1.536, 8.416], [9.657, 8.652, 10.126], [3.634, 0.309, 9.692], [7.405, 5.312, 7.827], [1.512, 8.246, 9.444], [3.285, 7.091, 8.047], [7.002, 2.208, 8.486], [9.685, 7.836, 5.631], [4.376, 9.454, 12.433], [3.912, 10.477, 15.17], [7.885, 6.385, 10.161], [7.455, 3.696, 12.507], [1.45, 2.393, 12.466], [1.299, 1.867, 10.927], [4.983, 5.486, 13.884], [8.87, 0.873, 9.858], [10.032, 9.772, 18.99], [4.376, 4.826, 8.406], [7.255, 5.588, 17.417], [2.005, 5.931, 12.681], [4.254, 4.85, 12.572], [0.922, 4.501, 9.766], [0.984, 4.418, 8.162], [2.646, 1.564, 10.005], [8.388, 5.331, 14.208], [9.368, 2.627, 7.656], [8.223, 7.955, 13.134], [7.318, 6.586, 5.501], [1.026, 5.926, 5.905], [5.529, 4.662, 6.046], [1.097, 9.877, 20.346], [3.786, 6.242, 22.779], [6.273, 0.995, 24.538], [3.786, 9.741, 22.78], [0.577, 2.752, 20.433], [6.316, 6.242, 22.581], [1.068, 6.238, 22.602], [4.224, 3.978, 16.925], [6.272, 4.493, 24.535], [3.474, 0.988, 24.598], [0.546, 6.258, 19.068], [8.713, 7.989, 24.601], [1.028, 4.488, 24.558], [6.273, 7.998, 24.531], [9.043, 2.735, 22.786], [6.757, 2.008, 15.229], [9.143, 6.209, 20.167], [2.035, 2.051, 16.942], [5.072, 1.316, 20.984], [10.404, 4.719, 20.993], [8.315, 0.975, 17.416], [6.315, 9.749, 22.577], [2.325, 6.239, 24.181], [2.239, 6.158, 17.003], [3.877, 8.533, 19.367], [4.274, 5.952, 17.227], [10.16, 0.986, 23.081], [6.142, 8.728, 16.858], [7.566, 9.74, 24.166], [7.471, 7.443, 20.161], [1.07, 9.74, 22.6], [5.002, 7.869, 20.97], [2.38, 4.064, 20.484], [2.325, 2.737, 24.181], [7.615, 4.863, 20.629], [10.158, 4.486, 23.084], [0.932, 2.846, 18.44], [7.566, 6.239, 24.168], [2.325, 9.739, 24.182], [9.042, 9.737, 22.784], [4.341, 7.98, 17.444], [5.778, 4.327, 14.635], [6.318, 2.738, 22.578], [3.777, 2.494, 20.165], [10.306, 0.954, 21.021], [8.632, 6.113, 18.116], [7.566, 2.736, 24.167], [3.473, 7.989, 24.598], [4.904, 4.491, 23.062], [5.84, 6.067, 20.456], [1.885, 6.041, 20.574], [1.07, 2.733, 22.599], [3.788, 2.74, 22.782], [9.673, 9.813, 16.902], [7.042, 2.848, 20.555], [6.09, 2.633, 18.836], [4.903, 7.993, 23.06], [4.905, 0.991, 23.061], [3.43, 1.478, 15.548], [1.029, 7.99, 24.558], [8.712, 4.486, 24.599], [2.245, 8.051, 20.657], [10.159, 7.989, 23.083], [5.079, 4.227, 20.935], [7.67, 0.882, 20.529], [0.424, 0.943, 16.666], [1.029, 0.99, 24.558], [8.715, 0.985, 24.6], [1.74, 3.425, 15.511], [9.043, 6.238, 22.789], [3.472, 4.49, 24.596], [8.995, 2.908, 19.499], [7.98, 8.875, 17.594], [9.364, 2.891, 14.807], [10.076, 4.563, 12.255], [8.338, 5.689, 12.178], [5.399, 2.264, 16.855], [7.457, 4.104, 16.735], [2.488, 9.848, 18.919], [0.729, 3.965, 13.871], [6.014, 5.478, 18.51], [4.385, 0.047, 13.624], [3.702, 6.302, 19.332], [2.173, 1.362, 20.523], [9.186, 9.773, 14.914], [7.801, 9.556, 19.884], [2.355, 4.512, 10.54], [9.305, 2.71, 17.369], [0.42, 6.242, 17.118], [3.435, 8.218, 12.885], [10.168, 4.528, 16.81], [2.027, 7.531, 14.305], [5.827, 9.476, 18.918], [9.995, 7.91, 20.968], [3.626, 1.864, 18.23], [0.641, 5.986, 14.916], [5.119, 10.431, 16.308], [5.908, 8.935, 12.244], [6.397, 6.613, 16.476], [7.577, 3.506, 14.366]]}, "structure_after_r2SCAN": {"cell_angstrom": [10.5, 10.5, 30.0], "elements": "Si Si Si O O Si O Si O O O O O Si O Si O Si O O O Si O O Si O O O O O Si Si Si O Si Si O Si O O O O Si O Si O O O O O Si Si O O O Si Si O O O Si O O Si O O O O O O O O Hf O O O Hf O O O O O O O O O O O Hf Hf O O O O Hf O Hf Hf Hf Hf Hf O O O O Hf O Hf O Hf Hf O O O O Hf O O Hf O Hf Hf Hf O O Hf Hf O Hf Hf O O O O Hf O O O O O O O O O O O O Pa Pa O O Pa O O O O O Pa O Pa Nb O O Pa O O O O O O O Nb", "tags": "1000001001111010101000100000111111001100000110100011111111101111011010001222122122122221111112211121212112121222112111222112211122122121112212211111111111111111111111111111", "positions_angstrom": [[3.072, 5.536, 11.488], [4.351, 6.326, 8.982], [2.448, 8.462, 8.133], [2.838, 4.144, 6.293], [7.627, 9.33, 5.435], [5.653, 1.527, 7.882], [5.084, 0.817, 9.194], [7.677, 0.293, 6.13], [6.146, 0.677, 6.563], [2.745, 9.54, 15.272], [6.228, 8.399, 14.531], [3.978, 6.474, 10.539], [0.21, 7.65, 16.325], [7.079, 5.138, 6.235], [9.104, 10.105, 12.204], [1.261, 4.443, 6.543], [4.045, 6.13, 14.769], [0.442, 7.311, 6.484], [3.732, 9.985, 11.01], [1.574, 8.473, 6.75], [0.241, 3.421, 5.742], [9.214, 2.897, 6.058], [0.299, 8.333, 13.306], [8.537, 1.519, 5.399], [8.112, 7.9, 6.065], [5.745, 7.101, 8.824], [7.882, 7.853, 7.686], [10.353, 6.924, 7.934], [0.356, 2.976, 10.164], [0.641, 0.316, 10.738], [0.085, 7.437, 9.456], [9.65, 10.203, 10.674], [6.592, 7.896, 13.094], [0.083, 5.911, 10.202], [7.291, 6.694, 8.675], [4.309, 4.074, 6.972], [6.107, 6.351, 12.836], [9.318, 8.984, 13.368], [3.362, 9.729, 8.481], [4.557, 2.524, 7.284], [8.149, 4.062, 5.674], [8.451, 0.153, 7.547], [8.473, 1.536, 8.416], [9.644, 8.633, 10.09], [3.636, 0.317, 9.655], [7.405, 5.312, 7.827], [1.514, 8.185, 9.446], [3.285, 7.091, 8.047], [7.002, 2.208, 8.486], [9.685, 7.836, 5.631], [4.469, 9.431, 12.294], [4.065, 10.45, 14.944], [7.924, 6.371, 10.142], [7.605, 3.6, 12.267], [1.545, 2.21, 12.399], [1.309, 1.8, 10.853], [4.994, 5.402, 13.649], [8.839, 0.865, 9.864], [9.961, 9.381, 18.819], [4.376, 4.826, 8.406], [7.378, 5.268, 17.102], [2.009, 6.321, 12.396], [4.053, 4.736, 12.501], [0.888, 4.464, 9.757], [0.984, 4.418, 8.162], [2.637, 1.57, 9.9], [8.433, 5.18, 14.04], [9.368, 2.627, 7.656], [8.23, 7.77, 12.85], [7.318, 6.586, 5.501], [1.026, 5.926, 5.905], [5.529, 4.662, 6.046], [1.077, 9.607, 20.007], [3.863, 5.909, 22.449], [6.35, 0.662, 24.208], [3.863, 9.408, 22.45], [0.692, 2.43, 20.085], [6.392, 5.909, 22.251], [1.145, 5.905, 22.272], [4.572, 3.725, 16.603], [6.349, 4.16, 24.205], [3.55, 0.655, 24.269], [0.648, 5.889, 18.797], [8.79, 7.656, 24.271], [1.104, 4.155, 24.228], [6.35, 7.665, 24.201], [9.119, 2.402, 22.457], [6.607, 1.83, 14.801], [9.265, 5.88, 19.873], [2.212, 0.811, 16.974], [5.041, 0.813, 20.706], [10.446, 4.352, 20.683], [8.174, 0.746, 17.04], [6.392, 9.416, 22.247], [2.401, 5.906, 23.852], [2.36, 5.694, 16.916], [3.905, 8.332, 18.994], [4.374, 5.631, 16.959], [10.237, 0.654, 22.751], [6.16, 8.424, 16.528], [7.642, 9.407, 23.836], [7.555, 7.103, 19.917], [1.146, 9.407, 22.271], [5.116, 7.661, 20.608], [2.429, 3.767, 20.1], [2.401, 2.404, 23.851], [7.71, 4.575, 20.332], [10.234, 4.153, 22.754], [1.062, 2.117, 18.094], [7.642, 5.906, 23.838], [2.401, 9.406, 23.852], [9.119, 9.404, 22.455], [4.363, 7.701, 17.116], [5.845, 4.251, 14.321], [6.394, 2.405, 22.249], [3.925, 2.178, 19.948], [10.377, 0.662, 20.708], [8.785, 5.759, 17.786], [7.642, 2.403, 23.838], [3.55, 7.656, 24.268], [4.981, 4.158, 22.732], [5.88, 5.768, 20.147], [2.022, 5.748, 20.256], [1.147, 2.4, 22.269], [3.865, 2.407, 22.453], [9.538, 9.271, 16.8], [7.345, 2.587, 20.269], [6.148, 2.434, 18.756], [4.98, 7.66, 22.73], [4.982, 0.658, 22.731], [3.68, 1.424, 15.507], [1.106, 7.657, 24.229], [8.788, 4.153, 24.269], [2.302, 7.86, 20.206], [10.235, 7.656, 22.754], [5.098, 3.966, 20.658], [7.751, 0.558, 20.244], [0.268, 0.295, 16.534], [1.106, 0.658, 24.228], [8.792, 0.652, 24.27], [1.338, 2.275, 15.484], [9.12, 5.906, 22.459], [3.548, 4.158, 24.266], [9.155, 2.603, 19.115], [7.836, 8.519, 17.553], [9.286, 2.556, 14.563], [10.362, 4.414, 12.398], [8.599, 5.49, 12.051], [5.625, 1.969, 16.736], [7.557, 3.754, 16.453], [2.407, 9.689, 18.304], [0.763, 3.47, 14.028], [6.158, 5.235, 18.226], [4.547, 0.08, 13.424], [3.844, 6.045, 19.1], [2.268, 1.017, 20.209], [8.905, 9.389, 14.844], [7.488, 9.185, 19.885], [2.325, 4.531, 10.476], [9.571, 2.185, 16.977], [0.529, 5.846, 16.825], [3.589, 8.253, 12.962], [10.327, 4.184, 16.355], [2.071, 7.493, 14.181], [5.699, 9.298, 18.623], [10.14, 7.517, 20.683], [3.823, 1.55, 18.034], [1.049, 5.695, 14.76], [5.281, 10.203, 16.038], [5.956, 8.86, 11.961], [6.547, 6.329, 16.173], [7.521, 3.328, 14.141]]}, "run_times": ["melt and quench of 2 cells with the learned potential PET-MAD, 64 runs (172 atoms): 2,257 to 5,533 s each on 4 vCPUs (AMD EPYC, Intel Xeon).", "r²SCAN relaxation, 128 runs (172 atoms): 308 to 2,374 s each on 16 vCPUs (AMD EPYC, Intel Xeon).", "HSE06 single point, 4 runs (172 atoms): 555 to 691 s each on 16 vCPUs (AMD EPYC)."]}